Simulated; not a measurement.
{"formula": "V3Sn", "space_group": "Pm-3n", "property": "shifts of the vibrations at Γ with pressure", "method": {"name": "harmonic modes at Γ, from force constants by displacements in r²SCAN, in cells with 2% less and more volume, with the shape and atoms relaxed, in the same magnetic order", "program": "The DFT code, with our own scripts for the modes and their slopes", "known_error": "In our only test on a metal, Sb, the slope was nearly twice the measured one, while in 14 insulators without moments, half of 62 measured slopes, all under 10 cm⁻¹ per GPa, were met within 0.4."}, "notes": ["A Grüneisen parameter is −d ln ν/d ln V, and a slope is that times the frequency over the bulk modulus, both at zero pressure and 0 K.", "In our tests, two codes' Grüneisen parameters differed by up to 0.15 for lines above 170 cm⁻¹, and mostly by up to 0.4 for those from 90 to 150, and none under 90 was compared. For a line near 90 cm⁻¹ that pressure softens fast, they were −5.9 and −4.4.", "The magnetic order lowers the symmetry, and so splits some lines. Their means are given.", "The k-points can move a metal's low modes far: in our tests a denser mesh raised one by half in one metal, and made a large imaginary one real in another.", "The values leave out spin–orbit coupling.", "The remaining notes are on the crystal's structure and ground state.", "r²SCAN can give a metal moments that are too large, or that the real one lacks, and can choose the wrong order.", "r²SCAN's large moments on V made several metals' volumes over 5% too large in our tests."], "caution": "Some of these results are doubtful; see the notes after them.", "values": {"highest_mode_slope_cm-1_per_GPa": 1.9, "highest_mode_gruneisen_parameter": 0.9, "least_gruneisen_parameter_of_modes_from_50_cm-1": 0.9, "modes": [{"frequency_cm-1": 99, "symmetry": "T2u", "allowed_in": "neither Raman nor infrared", "gruneisen_parameter": 1.3, "slope_cm-1_per_GPa": 1.1, "kinetic_energy_and_motion": "Sn 64%, V 36%"}, {"frequency_cm-1": 185, "symmetry": "T1u", "allowed_in": "infrared", "gruneisen_parameter": 1.15, "slope_cm-1_per_GPa": 1.8, "kinetic_energy_and_motion": "V 86%"}, {"frequency_cm-1": 215, "symmetry": "T1g", "allowed_in": "neither Raman nor infrared", "gruneisen_parameter": 1.19, "slope_cm-1_per_GPa": 2.2, "kinetic_energy_and_motion": "V 100%"}, {"frequency_cm-1": 224, "symmetry": "T2g", "allowed_in": "Raman", "gruneisen_parameter": 1.43, "slope_cm-1_per_GPa": 2.7, "kinetic_energy_and_motion": "V 100%"}, {"frequency_cm-1": 232, "symmetry": "T1u", "allowed_in": "infrared", "gruneisen_parameter": 1.61, "slope_cm-1_per_GPa": 3.2, "kinetic_energy_and_motion": "V 57%, Sn 43%"}, {"frequency_cm-1": 248, "symmetry": "Eg", "allowed_in": "Raman", "gruneisen_parameter": 1.54, "slope_cm-1_per_GPa": 3.3, "kinetic_energy_and_motion": "V 100%"}, {"frequency_cm-1": 252, "symmetry": "T2u", "allowed_in": "neither Raman nor infrared", "gruneisen_parameter": 1.75, "slope_cm-1_per_GPa": 3.8, "kinetic_energy_and_motion": "V 64%, Sn 36%"}, {"frequency_cm-1": 252, "symmetry": "A2g", "allowed_in": "neither Raman nor infrared", "gruneisen_parameter": 0.9, "slope_cm-1_per_GPa": 1.9, "kinetic_energy_and_motion": "V 100%"}], "bulk_modulus_GPa": 117}, "structure": {"cell": {"a": 5.027}, "sites": [["V", "6c", 0.25, 0, 0.5], ["Sn", "2a", 0, 0, 0]], "relaxed_in": "r²SCAN", "starting_structure": "a measured one from the Crystallography Open Database"}, "ground_state": {"method": "r²SCAN", "program": "dft", "energy_above_hull_meV_per_atom": 0, "magnetic_order": "antiferromagnetic"}, "notes_on_the_results": {"notes": ["If it's really a metal, free electrons largely hide the infrared lines.", "A separate calculation of its harmonic spectrum, by frozen waves, found no imaginary mode at its own wavevectors.", "The remaining notes are on the crystal's structure and ground state.", "In its magnetic order, a distortion strains the crystal by up to 0.3% and shifts atoms by up to 0.04 Å, which is averaged out in the structure that is given.", "Spin–orbit coupling takes the ground state's density of states at the Fermi level from 0.18 to 0.30 per eV per atom."]}, "run_times": {"this_property": ["r²SCAN relaxation in a fixed cell, 5 runs (8 atoms, 686 k-points, spin-polarised): from 17 s (1 step) to 59 s (3 steps) on 16 vCPUs (AMD EPYC), summing to 2.4 min.", "r²SCAN finite-difference Γ-point phonons with their ground state, 3 runs (8 atoms, 686 k-points, spin-polarised): 7.5 to 8.8 min each on 16 vCPUs (AMD EPYC), summing to 25 min.", "Together these used 7.2 vCPU-hours."]}}